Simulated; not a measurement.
{"formula": "Cd2P2O7", "space_group": "P-1", "property": "surface energy and band edges", "of": {"face": "(0 0 1)", "termination": "2 O, with CdO at 0.14 Å beneath it as cut"}, "method": {"name": "r²SCAN on a slab, with HSE06 for the band edges that are marked so", "program": "dft", "known_error": "In our tests on ten faces, ionisation energies were on average 0.4 eV off in HSE06 and 0.8 in r²SCAN, and up to 1.1 and 1.7 too low (MgO), and seven faces' affinities 0.3 and 0.4 eV off on average, and up to 0.9 and 1.2; the surface energy is untested."}, "notes": ["The band edges are the crystal's own, and leave out the face's states in the gap.", "The cut breaks 13.7 Cd–O (2.30 to 2.39 Å) bonds per nm², for the two new faces together.", "The slab is bare and stoichiometric. A learned potential (PET-OMat) chose its cut and starting positions, from which r²SCAN relaxed it, with its middle held. A reconstruction may have been missed.", "The remaining notes are on the crystal's structure and ground state.", "The gap in r²SCAN is typically 20 to 30% too narrow, by our tests."], "caution": "Some of these results are doubtful; see the notes after them.", "structure": {"cell": {"a": 6.623, "b": 6.655, "c": 6.799, "alpha": 84.23, "beta": 64.85, "gamma": 82.2}, "sites": [["Cd", "2i", 0.1182, 0.1616, 0.2511], ["Cd", "2i", 0.2746, 0.3606, 0.6613], ["P", "2i", 0.2369, 0.6598, 0.2451], ["P", "2i", 0.3616, 0.8649, 0.8096], ["O", "2i", 0.0712, 0.8355, 0.3643], ["O", "2i", 0.1008, 0.5059, 0.2157], ["O", "2i", 0.2108, 0.7432, 0.7653], ["O", "2i", 0.2578, 0.0797, 0.8855], ["O", "2i", 0.3925, 0.568, 0.3492], ["O", "2i", 0.4006, 0.1377, 0.3676], ["O", "2i", 0.4035, 0.7476, 0.0137]], "relaxed_in": "r²SCAN", "starting_structure": "a calculated one from the Materials Project", "slab": {"atoms": 66, "thickness_A": 18.4, "surface_cell": {"a": 6.62, "b": 6.65, "gamma": 82.2}}}, "values": {"surface_energy_J_per_m2": 0.45, "ionisation_energy_eV": 8.09, "electron_affinity_eV": 4.53, "ionisation_energy_hse06_eV": 8.9, "electron_affinity_hse06_eV": 4.15, "gap_at_face_eV": 2.99, "filled_surface_states_above_valence_top_eV": 0.58, "tensile_surface_stress_averaged_over_directions_N_per_m": 1.4, "outer_atoms_move_out_from_slab_middle_A": {"O": -0.07}}, "ground_state": {"method": "r²SCAN", "program": "dft", "energy_above_hull_meV_per_atom": 0, "magnetic_order": "none"}, "notes_on_the_results": {"notes": ["The surface stress isn't converged with thickness: a thinner slab gives 1.1 N/m."]}, "run_times": {"this_property": ["The learned potential PET-OMat, first guess at the structure, which DFT may not use (22 atoms): 14 s on 4 vCPUs (Intel Xeon).", "The learned potential PET-OMat, screening and relaxations of candidate slabs, 3 runs (at most 128 atoms): from 2.8 min (1 face) to 8.7 min (16 faces) on 16 vCPUs, summing to 14 min.", "r²SCAN relaxation in a fixed cell, 4 runs (9 k-points, cell with vacuum): from 24 s (44 atoms, 7 steps) to 37 s (66 atoms, 6 steps) on 16 vCPUs (AMD EPYC), summing to 2.1 min.", "r²SCAN single point, 5 runs (cell with vacuum): from 16 s (66 atoms, 4 k-points) to 40 s (66 atoms, 16 k-points) on 16 vCPUs (AMD EPYC), summing to 1.9 min.", "r²SCAN single point, 2 runs (44 atoms, 4 k-points, cell with vacuum): 27 to 28 s each on 4 vCPUs (AMD EPYC).", "r²SCAN single point, 4 runs: from 6 s (22 atoms, 72 k-points) to 46 s (110 atoms, 12 k-points, cell with vacuum) on 16 vCPUs (AMD EPYC), summing to 88 s.", "r²SCAN single point (22 atoms, 48 k-points): 20 s on 4 vCPUs (Intel Xeon Platinum 8488C).", "r²SCAN single point with band energies, 3 runs (cell with vacuum): from 46 s (66 atoms, 12 k-points, bands at 20 k-points) to 99 s (110 atoms, 12 k-points, bands at 17 k-points) on 16 vCPUs (AMD EPYC), summing to 3.2 min.", "r²SCAN single point with band energies (22 atoms, 3×3×3 k-mesh, bands at 1 k-point): 11 s on 4 vCPUs (AMD EPYC).", "HSE06 single point with band energies (22 atoms, 3×3×3 k-mesh, bands at 1 k-point): 15 s on 16 vCPUs (AMD EPYC).", "HSE06 single point, 3 runs (4 k-points, cell with vacuum): from 25 s (44 atoms) to 76 s (66 atoms) on 16 vCPUs (AMD EPYC), summing to 2.3 min.", "r²SCAN relaxation in a fixed cell (66 atoms, 6 k-points, cell with vacuum, 7 steps): 58 s on 4 vCPUs (AMD EPYC 9R45).", "r²SCAN relaxation in a fixed cell (110 atoms, 6 k-points, cell with vacuum, 9 steps): 58 s on 16 vCPUs (AMD EPYC).", "r²SCAN single point with band energies (22 atoms, 36 k-points, bands at 1 k-point): 14 s on 4 vCPUs (Intel Xeon Platinum 8488C).", "Together these used 7.3 vCPU-hours.", "These runs were for 3 cuts of its faces together."]}}